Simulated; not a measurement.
{"formula": "ZrInSb", "space_group": "P4/nmm", "property": "optical response and colour of a metal", "method": {"name": "r²SCAN+rVV10", "program": "dft", "known_error": "In our tests on 21 metals, its reflectance near 633 nm missed the measured one by 4 percentage points in the median, but by 19 to 28 in copper, TiN and AuAl₂, and in an earlier test by 38 in VN."}, "notes": ["The spectrum is that of independent particles, without local fields or spin–orbit coupling. The free electrons' damping isn't calculated, but taken as 0.1 eV. The transitions between bands are smeared by 0.1 eV, and their lifetimes, which would smooth peaks and dips, are left out.", "A reflectance is a flat surface's at normal incidence, and the colour is that of its mirror reflection in daylight. They and ε are means over polarisations. The film is free-standing and has that mean ε, and the sunlight is AM1.5G. The sphere is far smaller than the wavelength, and a value for a range is a mean over photon energy.", "The lowest plasmon is taken as the first energy at which ε₁ rises through zero with an ε₂ under 2, or under 5 if that zero is sharp. The strongest peak of energy loss can lie far higher. Over 8 eV ε₁ often grazes zero, so the plasmon can be many eV wide, and another zero could have counted. Its energy hasn't been tested against measurement."], "values": {"unscreened_plasma_energy_of_free_electrons_eV": 4.08, "least_unscreened_plasma_energy_over_polarisations_eV": 3.36, "polarisation_of_plasmon_and_onset": "across c", "lowest_plasmon_eV": 14.72, "interband_onset_eV": null, "reflectance_percent": {"450 nm": 60, "550 nm": 58, "633 nm": 64, "650 nm": 63}, "permittivity_at_633_nm": {"ε1": -2.2, "ε2": 37}, "interband_ε2": {"0.5 eV": 22, "0.75 eV": 27, "1 eV": 30, "1.25 eV": 26, "1.5 eV": 34, "2 eV": 35, "3 eV": 18, "5 eV": 9.4}, "plasmonic_quality_−ε1/ε2_at_633_nm": 0.06, "colour_CIELAB": {"L*": 82, "a*": 3, "b*": 1, "C*": 3}, "sunlight_absorbed_by_an_opaque_piece_percent": 41, "daylight_through_a_10_nm_film_percent": 17, "width_of_hyperbolic_range_eV": 0.0, "absorption_of_a_small_sphere_in_water_um2_per_um3": {"400 to 700 nm": 11, "700 to 1350 nm": 3.4}, "mean_interband_ε2_from_800_to_2500_nm": 28}, "structure": {"origin_choice": 2, "cell": {"a": 3.859, "c": 9.839}, "sites": [["Zr", "2c", 0.25, 0.25, 0.097], ["In", "2c", 0.25, 0.25, 0.418], ["Sb", "2c", 0.25, 0.25, 0.7924]], "relaxed_in": "r²SCAN+rVV10", "starting_structure": "a calculated one from the Alexandria database"}, "ground_state": {"method": "r²SCAN+rVV10", "program": "dft", "energy_above_hull_meV_per_atom": 68, "magnetic_order": "none"}, "notes_on_the_results": {"notes": ["The free electrons' plasma energy is 4.08 eV (4.4 across c and 3.4 along c). The plasmon is given for light polarised across c, where the crystal conducts best. That polarisation's ε₁ first rises through zero at 0.64 eV, but with an ε₂ of 28 that is too damped to count as a plasmon. The lowest zero that is sharp, or has little loss, is the plasmon at 14.72 eV.", "Up to 8 eV, the mean ε₂ of the transitions between bands has a local peak of 38 at 1.8 eV. For light polarised across c, the ε₂ of the transitions between bands is already over 1 at 0.3 eV, the lowest energy that is looked at, so no onset is given. A clear window, in which it stays under 1 just above the plasmon, is looked for only where the plasmon lies under 5 eV.", "At 633 nm, by axis, ε is −4.9 + 39i across c and 3.3 + 33i along c. Depending on the polarisation, it reflects 66% across c and 60% along c, a contrast of 6 points.", "The absorption of a small sphere of it in water has no strong, clear peak between 0.5 and 5 eV, but rises to 53 μm² per μm³ by 5 eV. The sphere's plasmon needs ε₁ near −3.5 and a small ε₂.", "From 1.88 eV to 2.84 eV, ε₁ is negative for one polarisation and positive for another, and that is the widest of several such stretches. But to count as hyperbolic it has to be larger in size than ε₂ in both, and no such range is 0.05 eV wide. Within that stretch it comes nearest at 2.23 eV, where ε is −8.2 + 24i across c and 6.7 + 20i along c."]}, "run_times": {"this_property": ["r²SCAN+rVV10 single point with independent-particle optics (6 atoms, 384 k-points, 192-point k-mesh for the optics, 94 bands, k·p interpolation between the k-points): 48 s on 4 vCPUs (AMD EPYC)."]}}